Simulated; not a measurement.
{"formula": "Y4GeTe2S", "space_group": "P2/m", "property": "orbital make-up of the electronic states", "method": {"name": "r²SCAN+rVV10, with Löwdin's projections of the states", "program": "our DFT code", "known_error": "In our tests on 61 crystals, our DFT code and VASP agreed within 0.05 eV on a centre and 1 point on a share nine times in ten, but another choice of orbitals often changes a share by 10 to 60% of itself, and typically moves a centre by 0.1 eV, or by 0.3 for an early metal's d and 0.7 for a metal's p."}, "notes": ["Our DFT code projects the states on free atoms' orbitals, made orthogonal by Löwdin's method, and our own script averages over energy, so counts and shares are approximate.", "A shell's centre is the mean energy of the middle 80% of its filled states, over all its element's atoms, and its marks are the means around their 10% and 90% points. Its count includes its share of the bonds, so a formally empty shell has one too.", "Energies are from the Fermi level, and states are counted down to −17 eV. A shell may have gaps between its marks, so its centre is a mean and needn't be a level. Weight in a distant band can pull a mark far out, and the centre too.", "Densities of states are of both spins, and are converged to about 5%, except beside narrow peaks and in dips. Those at the Fermi level are averaged over about 0.1 eV, so beside a steep edge they take in its tail.", "The rest of the states lies in shells that aren't named, such as most elements' outer s, or in no orbital, as between the atoms. Most metals' empty p shells aren't projected on, so their neighbours' counts and shares take in part of that weight.", "The d shell of Y is wide enough to take in part of the neighbours' states, so its weight in the filled states and at the Fermi level can be too high.", "These states are calculated without spin–orbit coupling, which would split Te 5p."], "structure": {"cell": {"a": 7.154, "b": 4.154, "c": 7.416, "beta": 108.95}, "sites": [["Y", "2m", 0.2621, 0, 0.7872], ["Y", "2n", 0.2379, 0.5, 0.2171], ["Ge", "1a", 0, 0, 0], ["Te", "1f", 0, 0.5, 0.5], ["Te", "1g", 0.5, 0, 0.5], ["S", "1e", 0.5, 0.5, 0]], "relaxed_in": "r²SCAN+rVV10", "starting_structure": "a calculated one from the Alexandria database"}, "values": {"filled_shells": {"Y 4d": {"electrons_per_atom": 2.1, "centre_eV": -3.26, "lower_mark_eV": null, "upper_mark_eV": -0.4}, "Ge 4s": {"electrons_per_atom": 1.3, "centre_eV": -8.6, "lower_mark_eV": -8.8, "upper_mark_eV": -7.5}, "Ge 4p": {"electrons_per_atom": 3.3, "centre_eV": -2.12, "lower_mark_eV": -3.6, "upper_mark_eV": -1.5}, "Te 5s": {"electrons_per_atom": 1.6, "centre_eV": -12.44, "lower_mark_eV": -12.8, "upper_mark_eV": -11.9}, "Te 5p": {"electrons_per_atom": 4.6, "centre_eV": -4.06, "lower_mark_eV": -5.3, "upper_mark_eV": -2.7}, "S 3p": {"electrons_per_atom": 4.7, "centre_eV": -5.3, "lower_mark_eV": -5.9, "upper_mark_eV": -4.1}}, "states_at_the_fermi_level_per_eV_per_atom": 0.35, "mean_states_per_eV_per_atom_in_ranges_from_the_fermi_level": {"−1.5 to 0 eV": 0.21, "−0.3 to 0 eV": 0.37, "0 to 0.3 eV": 0.33, "0 to 1.5 eV": 0.5}, "shares_at_the_fermi_level_percent": {"Y 4d": 83, "Te 5p": 6, "Ge 4p": 4, "S 3p": 2, "the rest": 6}, "states_at_the_fermi_level_per_eV_per_atom_of_its_element": {"Y 4d": 0.57, "Ge 4s": 0.004, "Ge 4p": 0.1, "Te 5s": 0.004, "Te 5p": 0.08, "S 3p": 0.044}}, "ground_state": {"method": "r²SCAN+rVV10", "program": "our DFT code", "energy_above_hull_meV_per_atom": 14, "magnetic_order": "none"}, "notes_on_the_results": {"notes": ["Part of Y 4d lies far down, among the s bands, which pull its lower mark down to −8.9 eV, so that isn't given as a value.", "Within 1.5 eV of the Fermi level the density of states, per eV and atom and averaged over about 0.1 eV, is highest (0.74) at +1.40 eV. Within 1.5 eV of the Fermi level it is lowest (0.070) at −1.05 eV."]}, "run_times": {"this_property": ["Our DFT code, r²SCAN+rVV10 single point with density of states (8 atoms, 270 k-points, 1,600-point k-mesh for the density of states): 40 s on 16 vCPUs (AMD EPYC)."]}}